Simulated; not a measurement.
{"reaction": "[MoO₃(C₂O₄)(H₂O)]²⁻ + C₂H₂O₄ ⇌ [MoO₂(C₂O₄)₂]²⁻ + 2 H₂O", "what": "Exchange of hydroxide, oxide or water for C₂H₂O₄, to give Mo(VI) with 2 × oxalate, at a net charge of −2", "ligand": {"name": "oxalate", "as_a_neutral_molecule": "C₂H₂O₄", "SMILES_without_its_movable_protons,_and_with_its_donors_numbered": "[O-:1]C(=[O:2])C([O-:3])=[O:4]"}, "about": "An equilibrium in water at 25 °C and infinite dilution, of the sort that decides what wet etches, cleans and polishes dissolve and keep in solution. A complex here has one central atom, and is given in its lowest form found, with whatever number of bound waters that has. Ions and ligands are crossed to fill series, so many of these species would really precipitate, polymerise or react further, or form too slowly to be seen, and none of that is considered.", "series": ["Exchange of hydroxide, oxide or water for C₂H₂O₄, to give M(VI) with 2 × oxalate, at a net charge of −2", "Exchange of hydroxide, oxide or water for L, with a charge of 0, to give Mo(VI) with 2 × L, at a net charge of −2", "Exchange of hydroxide, oxide or water for C₂H₂O₄, to give Mo(VI) with n × oxalate, at a net charge of −2", "Exchange of hydroxide, oxide or water for C₂H₂O₄, to give Mo(VI) with 2 × oxalate, at a net charge of q"], "method": {"solvent": "There are two models of the water, both inside a continuum. The fuller one gives each solute 12 explicit outer waters, beyond any that are bound to its centre. The other has no outer waters. The continuum has no hydrogen bonds, and hydrates small or highly charged ions too weakly, so without outer waters a reaction that neutralises charge is often too favourable by many powers of ten.", "structures": "The learned potential OrbMol-v2, with a cheap continuum and corrections from DFT, searched the number of bound waters, the donors, the protons' places, the shape and the conformation. The lowest forms were then relaxed in B3LYP-D4 by PySCF, in C-PCM water with SMD's radii, with def2-SVP on H to F, def2-TZVP on heavier atoms (less the main groups' f functions), and diffuse functions on N, chalcogens and halogens. They were ranked by their free energy in ωB97M-V, the main method, less 8 kJ/mol for each bound water, which is our estimate of its gain from outer waters. The lowest was given outer waters, as were any close second and any likely form with one or two more bound waters, which may last only among outer ones. The lowest of those was then taken, by that method and the potential's vibrations, or by DFT's own where those were in doubt. It's used in every method. The model with no outer waters uses the form from which that cluster was begun, which needn't be its own lowest. Except under its clusters, a species is described below as it is with no outer waters.", "outer_waters": "The learned potential searched about 250 arrangements of the outer waters on that form, and B3LYP-D4 relaxed the whole of the likeliest cluster in which the solute keeps its protons and ligands. Its vibrations are from one-sided differences of DFT's forces, less the potential's estimate of their anharmonic error. A solute X has the chemical potential of X(H₂O)₁₂, less that of (H₂O)₁₂ at a twelfth of the liquid's concentration. One minimum so stands for the liquid's many arrangements. Bound waters may come off as it relaxes, which leaves more than 12 outer ones, and those further ones are subtracted at water's own chemical potential. The solute's conformation isn't searched again among the waters, so it may keep an inner hydrogen bond that they would really open. A free ligand, or an ion with only water's ligands, usually has the mean of two or three independent searches. Any CCSD(T) value with outer waters is ωB97M-V's, plus what CCSD(T) changes in the reaction without them, in which each proton is for this counted as H₃O⁺ less H₂O. There is none if a species has another form among the waters.", "free_energies": "All methods share the terms for nuclear motion: a rigid rotor with B3LYP-D4's unscaled harmonic vibrations, from differences of its forces, with Grimme's free-rotor entropy for modes under about 100 cm⁻¹. Small imaginary wavenumbers, which waters' nearly free turns often give, count as real. The terms include the spin's multiplicity and the symmetry number, which for a complex and its clusters is that of its donors on the nearest ideal polyhedron, halved if it's chiral and its ligand isn't. A linear complex has the whole molecule's, if that is larger. Other forms, conformers and orbital degeneracy aren't counted. Solutes are at 1 mol/L, and water is the pure liquid.", "stand_ins": "So it searched again, with a closed-shell element standing in for the centre, for the forms and outer waters of [MoO₃(C₂O₄)]²⁻, and for the forms and outer waters of [MoO₂(C₂O₄)₂]²⁻. DFT relaxed both results with the real element, and the second was taken if it was clearly lower or a new form.", "energies": "Final energies are single points by PySCF, in the def2-TZVPD basis with density fitting, in SMD's continuum of water at 25 °C, with SMD18's radii for Br and I and at least 2 Å for each metal. Elements past Kr have def2's scalar-relativistic core potentials, and there is no other relativity, no spin–orbit coupling and no counterpoise correction. The second continuum is C-PCM, with 1.2 times the van der Waals radii (1.32 Å for H, and at least 2.4 Å for metals) and no surface tensions. The values in a vacuum are on the same structures. There most ions with two or more negative charges don't bind their last electrons, which only the basis holds in. CCSD(T) is a composite estimate of its basis limit in a vacuum, with ωB97M-V's solvation energy added: Hartree–Fock in quadruple zeta, MP2's correlation extrapolated from triple and quadruple zeta (both by PySCF), and Psi4's DLPNO-CCSD(T) less its local MP2 in triple zeta, with its normal cut-offs, but for a tight one on pairs and looser ones on triples. The bases are jun-cc-pV(n+d)Z for H, B to F and Al to Cl, cc-pwCVnZ for the d block, and aug-cc-pwCVnZ less its highest diffuse shell for the heavier p block, with core potentials from Cu on. The d block's outer cores and the heavier p block's d shells are correlated, and other cores are frozen. On 14 small reactions of ours, the local approximation was 0.014 eV (0.6% of their mean size) from canonical CCSD(T) on average, and at most 0.04 eV (3%), and bound every complex a little too weakly. The local approximation can err more for a metal's oxo ions than for other species. On seven such reactions it was within 0.04 eV of canonical CCSD(T) for four, and off by 1.0, 2.2 and 2.3 powers of ten for the rest, the last being for HMnO₄'s pKa with no outer waters, which it puts at −2.0 against the canonical −4.3 (about 50% off).", "water": "With outer waters, a water molecule's chemical potential is the step from (H₂O)₁₂ to (H₂O)₁₃, by the means of about 16 searches of each. Without them, it's that of one molecule in the continuum, at 55.34 mol/L.", "properties": "Charges, spins and Wiberg's bond orders are of ωB97M-V's orbitals in SMD, in intrinsic atomic orbitals that are built on the free atoms' Hartree–Fock orbitals. The frontier levels are that calculation's too, where the lowest empty one is often a diffuse state, and the dipole is about the centre of mass.", "tests": "Of 464 species that were searched again with twice the starts, 13 came out over 14 kJ/mol lower with outer waters, which is 2.5 powers of ten in a constant, and 13 as much higher. The largest fall was 25 kJ/mol. Of 925 searches of outer waters on ions that had several, 1 ended over 25 kJ/mol above their middle one, or the lower of two. Such a stray is left out, but wouldn't be noticed in a complex with a ligand, which nearly always has only one. In 189 reactions with no outer waters, ωB97M-V/def2-QZVPPD was 2.9 kJ/mol from the main method on average (4.2% of their free energies' mean size). In 189 reactions with no outer waters, ωB97M-V by Psi4 was 0.9 kJ/mol from the main method on average (1.3% of their free energies' mean size).", "runs": "The runs below include those on rival forms, whose warnings needn't apply to the forms that are used."}, "results": [{"model": "with 12 outer waters", "equation": "[MoO₃(C₂O₄)(H₂O)]²⁻ + C₂H₂O₄ ⇌ [MoO₂(C₂O₄)₂]²⁻ + 2 H₂O", "known_error": "We found too few measured constants of this sort to check it. As a rough guide, this is the check of our binding constants. Against 553 binding constants that were measured, or follow from measured constants, ωB97M-V's values with 12 outer waters were 2.5 powers of ten off on average (50% of their mean size), with a mean error of +1.8.", "scatter": "Independent searches of one solute's outer waters scatter by about 6 kJ/mol, which here is a standard deviation of about 1.5 in the value.", "log₁₀ K of exchange": {"ωB97M-V": 3.7, "PBE0-D3(BJ)": 2.7, "r²SCAN-D4": 0.6}, "agreement": "The 3 methods agree in sign, and span 3.1, or 84% of ωB97M-V's value. They share the structures and the model of the water, whose errors aren't in that spread."}, {"model": "with no outer waters", "equation": "[MoO₃(C₂O₄)]²⁻ + C₂H₂O₄ ⇌ [MoO₂(C₂O₄)₂]²⁻ + H₂O", "known_error": "We found too few measured constants of this sort to check it. As a rough guide, this is the check of our binding constants. Against 553 binding constants that were measured, or follow from measured constants, ωB97M-V's values with no outer waters were 9.3 powers of ten off on average (185% of their mean size), with a mean error of +9.3.", "log₁₀ K of exchange": {"ωB97M-V": 9.6, "PBE0-D3(BJ)": 8.5, "r²SCAN-D4": 9.3, "LC-ωPBE-D3(BJ)": 9.9, "CCSD(T)": 9.7}, "agreement": "The 5 methods agree in sign, and span 1.4, or 15% of ωB97M-V's value. They share the structures and the model of the water, whose errors aren't in that spread.", "in_another_continuum": {"ωB97M-V in C-PCM": 12.6}}], "free_energy's_parts_kJ_per_mol": {"ωB97M-V energy in a vacuum": -192.6, "ωB97M-V SMD solvation": 119.2, "B3LYP-D4 nuclear motion, with spin and symmetry": 18.7, "total with no outer waters": -54.8, "ωB97M-V change to the model with outer waters": 33.7, "total with 12 outer waters": -21.1}, "species": [{"species": "[MoO₃(C₂O₄)]²⁻", "spin": "singlet", "coordination_number": 5, "shape": "distorted trigonal bipyramidal", "opposite_each_other": ["O and carboxyl O of C₂O₄"], "bonds_to_the_centre": [{"donor": "carboxyl O of C₂O₄", "B3LYP-D4_lengths_Å": [2.102, 2.246], "ωB97M-V_bond_orders": [0.39, 0.27]}, {"donor": "O", "B3LYP-D4_lengths_Å": [1.735, 1.735, 1.742], "ωB97M-V_bond_orders": [1.52, 1.52, 1.51]}], "ωB97M-V_charges_e": {"Mo": 1.83, "C₂O₄": -1.49, "O, on average": -0.78}, "ωB97M-V_levels_eV": {"highest filled": -9.903, "lowest empty": 0.709}, "ωB97M-V_dipole_D": 2.77, "ωB97M-V_SMD_solvation_energy_kJ_per_mol": -780.4, "CCSD_T1_diagnostic": 0.0243, "B3LYP-D4_zero_point_energy_kJ_per_mol": 92.0, "symmetry_number": 1, "searched": {"relaxations by the learned potential": 1320, "constitutions ranked by DFT": 123, "forms that DFT began to relax": 24}, "other_forms": [{"form": "[MoO₃(C₂O₄)(H₂O)]²⁻", "spin": "singlet", "shape": "octahedral", "donors": {"carboxyl O of C₂O₄": 2, "O": 3, "H₂O": 1}, "free_energy_above_it_with_no_outer_waters_kJ_per_mol": {"ωB97M-V": 7.6, "PBE0-D3(BJ)": 13.7, "r²SCAN-D4": 6.2, "LC-ωPBE-D3(BJ)": 11.2}}, {"form": "[MoO₂(C₂O₄)(OH)₂]²⁻", "spin": "singlet", "shape": "octahedral", "donors": {"carboxyl O of C₂O₄": 2, "OH": 2, "O": 2}, "free_energy_above_it_with_no_outer_waters_kJ_per_mol": {"ωB97M-V": 13.5, "PBE0-D3(BJ)": 21.6, "r²SCAN-D4": 12.8, "LC-ωPBE-D3(BJ)": 15.5}}], "its_clusters_with_outer_waters": [{"its_form_in_this_cluster": {"form": "[MoO₃(C₂O₄)(H₂O)]²⁻", "spin": "singlet", "shape": "octahedral", "donors": {"carboxyl O of C₂O₄": 2, "O": 3, "H₂O": 1}}, "hydrogen_bonds_given_to_the_outer_waters": 2, "hydrogen_bonds_taken_from_them": 8, "ωB97M-V_charge_on_them_e": -0.33, "B3LYP-D4_bonds_to_the_centre_Å": {"carboxyl O of C₂O₄": [2.186, 2.193], "O": [1.736, 1.741, 1.764], "H₂O": [2.382]}, "ωB97M-V_chemical_potential_less_that_with_no_outer_waters_kJ_per_mol": -15.7}]}, {"species": "C₂H₂O₄", "spin": "singlet", "the_ligands'_movable_protons_are_on": {"carboxyl O": 2}, "most_positive_proton": {"on": "O", "ωB97M-V_charge_e": 0.444, "B3LYP-D4_bond_length_Å": 0.978}, "ωB97M-V_most_negative_donor's_charge_e": -0.55, "ωB97M-V_levels_eV": {"highest filled": -10.83, "lowest empty": 0.26}, "ωB97M-V_dipole_D": 4.28, "ωB97M-V_SMD_solvation_energy_kJ_per_mol": -45.9, "CCSD_T1_diagnostic": 0.0162, "B3LYP-D4_zero_point_energy_kJ_per_mol": 126.8, "symmetry_number": 1, "searched": {"relaxations by the learned potential": 176, "constitutions ranked by DFT": 1, "forms that DFT began to relax": 4}, "its_clusters_with_outer_waters": [{"hydrogen_bonds_given_to_the_outer_waters": 2, "hydrogen_bonds_taken_from_them": 3, "ωB97M-V_charge_on_them_e": 0.19, "ωB97M-V_chemical_potential_less_that_with_no_outer_waters_kJ_per_mol": -1.9}, {"hydrogen_bonds_given_to_the_outer_waters": 2, "hydrogen_bonds_taken_from_them": 2, "ωB97M-V_charge_on_them_e": 0.16, "ωB97M-V_chemical_potential_less_that_with_no_outer_waters_kJ_per_mol": -6.9}, {"hydrogen_bonds_given_to_the_outer_waters": 2, "hydrogen_bonds_taken_from_them": 4, "ωB97M-V_charge_on_them_e": 0.23, "ωB97M-V_chemical_potential_less_that_with_no_outer_waters_kJ_per_mol": -8.8}]}, {"species": "[MoO₂(C₂O₄)₂]²⁻", "spin": "singlet", "coordination_number": 6, "shape": "distorted octahedral", "opposite_each_other": ["O and carboxyl O of C₂O₄", "O and carboxyl O of C₂O₄", "carboxyl O of C₂O₄ and carboxyl O of C₂O₄"], "bonds_to_the_centre": [{"donor": "carboxyl O of C₂O₄", "B3LYP-D4_lengths_Å": [2.024, 2.024, 2.205, 2.205], "ωB97M-V_bond_orders": [0.52, 0.52, 0.29, 0.29]}, {"donor": "O", "B3LYP-D4_lengths_Å": [1.703, 1.703], "ωB97M-V_bond_orders": [1.77, 1.76]}], "ωB97M-V_charges_e": {"Mo": 1.86, "C₂O₄, on average": -1.35, "O, on average": -0.58}, "ωB97M-V_levels_eV": {"highest filled": -10.124, "lowest empty": -0.357}, "ωB97M-V_dipole_D": 7.62, "ωB97M-V_SMD_solvation_energy_kJ_per_mol": -676.3, "CCSD_T1_diagnostic": 0.0227, "B3LYP-D4_zero_point_energy_kJ_per_mol": 155.2, "symmetry_number": 1.0, "searched": {"relaxations by the learned potential": 924, "constitutions ranked by DFT": 74, "forms that DFT began to relax": 14}, "other_forms": [{"form": "[MoO₂(C₂HO₄)(C₂O₄)(OH)]²⁻", "spin": "singlet", "shape": "octahedral", "donors": {"carboxyl O of C₂O₄": 2, "carboxyl O of C₂HO₄": 1, "O": 2, "OH": 1}, "the_ligands'_movable_protons_are_on": {"carboxyl O": 1}, "free_energy_above_it_with_no_outer_waters_kJ_per_mol": {"ωB97M-V": 24.9, "PBE0-D3(BJ)": 23.7, "r²SCAN-D4": 20.0, "LC-ωPBE-D3(BJ)": 27.5}}], "B3LYP-D4_harmonic_wavenumbers_cm⁻¹": "39 58 60 83 125 147 172 204 235 241 248 257 299 332 346 349 375 484 485 536 548 587 590 781 785 848 849 899 905 916 974 1250 1260 1385 1398 1700 1708 1742 1752", "B3LYP-D4_atoms_Å": "Mo 0.000 0.000 0.000; O 0.166 -1.424 -1.429; C 1.118 -2.325 -1.428; O 1.232 -3.202 -2.262; C 2.102 -2.163 -0.231; O 3.056 -2.925 -0.104; O 1.776 -1.192 0.537; O 1.634 1.016 -1.078; C 2.281 1.932 -0.461; O 3.228 2.589 -0.885; C 1.732 2.178 0.976; O 2.184 3.027 1.719; O 0.740 1.379 1.283; O -0.896 -0.784 1.217; O -1.152 0.884 -0.890", "its_clusters_with_outer_waters": [{"hydrogen_bonds_given_to_the_outer_waters": 0, "hydrogen_bonds_taken_from_them": 9, "ωB97M-V_charge_on_them_e": -0.38, "B3LYP-D4_bonds_to_the_centre_Å": {"carboxyl O of C₂O₄": [2.017, 2.021, 2.218, 2.224], "O": [1.697, 1.702]}, "ωB97M-V_chemical_potential_less_that_with_no_outer_waters_kJ_per_mol": 3.1}], "the_first_cluster's_B3LYP-D4_atoms_Å": "Mo 0.000 0.000 0.000; O 0.154 -1.173 -1.634; C 1.021 -2.147 -1.744; O 1.114 -2.883 -2.709; C 1.943 -2.266 -0.502; O 2.814 -3.139 -0.456; O 1.679 -1.395 0.390; O 1.774 1.051 -0.831; C 2.420 1.811 -0.045; O 3.405 2.507 -0.319; C 1.833 1.832 1.393; O 2.312 2.507 2.288; O 0.788 1.064 1.528; O -1.020 -0.900 1.014; O -1.014 1.138 -0.758; O 4.055 2.779 -3.031; H 3.837 2.673 -2.078; H 4.642 3.549 -3.063; O -0.519 -4.026 -0.013; H 0.168 -4.684 -0.252; H -0.524 -3.982 0.972; O 1.800 -2.335 3.048; H 2.508 -2.993 2.861; H 1.742 -1.849 2.200; O -2.699 -3.891 -1.587; H -3.164 -4.739 -1.547; H -1.930 -3.986 -0.964; O 2.289 5.138 -0.291; H 2.466 5.628 0.527; H 2.856 4.345 -0.233; O -0.316 4.048 -0.095; H -0.308 3.127 -0.401; H 0.609 4.366 -0.185; O -1.436 -3.345 -3.984; H -0.515 -3.239 -3.676; H -1.929 -3.588 -3.163; O -1.705 -0.553 -3.828; H -1.096 -0.494 -3.072; H -1.720 -1.522 -4.002; O 1.635 -5.693 -0.743; H 1.544 -6.001 -1.658; H 2.191 -4.890 -0.804; O -0.497 -3.798 2.739; H 0.335 -3.287 2.915; H -0.370 -4.647 3.189; O 3.747 -4.054 2.016; H 3.472 -3.742 1.124; H 3.502 -4.992 2.036; O 1.048 2.227 4.815; H 1.501 2.853 5.400; H 1.487 2.341 3.946"}], "run_times": ["a search by a learned potential (OrbMol-v2, with a cheap continuum), with single points by B3LYP-D4 in C-PCM water in PySCF, 2 runs (19 to 24 atoms): 249 to 287 s each on 16 vCPUs (AMD EPYC, Intel Xeon).", "relaxation of the likeliest forms by B3LYP-D4 in C-PCM water, in PySCF, 6 runs (13 to 18 atoms): 197 to 637 s each on 8 vCPUs (AMD EPYC).", "a search by a learned potential (OrbMol-v2, with a cheap continuum), with single points and forces by B3LYP-D4 in C-PCM water in PySCF, 3 runs (19 to 24 atoms): 305 to 1,001 s each on 16 vCPUs (AMD EPYC, Intel Xeon).", "a search by a learned potential (OrbMol-v2, with a cheap continuum and a closed-shell stand-in for the centre), with single points by B3LYP-D4 in C-PCM water in PySCF (19 atoms): 155 s on 16 vCPUs (Intel Xeon).", "a search by a learned potential (OrbMol-v2, with a cheap continuum and a closed-shell stand-in for the centre), with single points and forces by B3LYP-D4 in C-PCM water in PySCF, 3 runs (19 to 24 atoms): 354 to 1,177 s each on 16 vCPUs (AMD EPYC, Intel Xeon).", "a search by a learned potential (OrbMol-v2, with a cheap continuum), with single points by B3LYP-D4 in C-PCM water in PySCF, 2 runs (3 to 8 atoms): 18 to 63 s each on 8 vCPUs (AMD EPYC).", "relaxation of the likeliest forms by B3LYP-D4 in C-PCM water, in PySCF, 2 runs (3 to 8 atoms): 17 to 76 s each on 4 vCPUs (AMD EPYC).", "vibrations by B3LYP-D4 in C-PCM water, in PySCF, 2 runs (3 to 8 atoms): 5 to 92 s each on 4 vCPUs (AMD EPYC).", "def2-TZVPD single points in PySCF, in four functionals in SMD water, and in ωB97M-V also in C-PCM and a vacuum, 11 runs (3 to 15 atoms): 11 to 1,214 s each on 4 vCPUs (AMD EPYC, Intel Xeon).", "vibrations by B3LYP-D4 in C-PCM water, in PySCF, 5 runs (10 to 18 atoms): 89 to 631 s each on 16 vCPUs (AMD EPYC, Intel Xeon).", "a search for forms with more bound waters by a learned potential (OrbMol-v2, with a cheap continuum), with single points by B3LYP-D4 in C-PCM water in PySCF, 2 runs (16 to 18 atoms): 51 to 58 s each on 8 vCPUs (AMD EPYC, Intel Xeon).", "a search of outer waters by a learned potential (OrbMol-v2, with a cheap continuum), 6 runs (44 to 51 atoms): 660 to 1,030 s each on 32 vCPUs (AMD EPYC, Intel Xeon).", "relaxation with outer waters by B3LYP-D4 in C-PCM water, in PySCF, 9 runs (44 to 51 atoms): 292 to 1,970 s each on 16 vCPUs (AMD EPYC, Intel Xeon).", "a search of outer waters by a learned potential (OrbMol-v2, with a cheap continuum), with a closed-shell stand-in for the centre, 3 runs (46 to 51 atoms): 662 to 1,440 s each on 32 vCPUs (AMD EPYC, Intel Xeon).", "def2-TZVPD single points in PySCF, in three functionals in SMD water, 2 runs (49 to 51 atoms): 648 to 1,465 s each on 32 vCPUs (AMD EPYC, Intel Xeon).", "def2-TZVPD single points in PySCF, in three functionals in SMD water, 4 runs (44 to 46 atoms): 649 to 1,066 s each on 16 vCPUs (AMD EPYC, Intel Xeon).", "vibrations with outer waters by B3LYP-D4 in C-PCM water, in PySCF, 8 runs (44 to 51 atoms): 1,257 to 2,239 s each on 32 vCPUs (AMD EPYC, Intel Xeon).", "def2-TZVPD single points in PySCF, in four functionals in SMD water, and in ωB97M-V also in C-PCM and a vacuum (18 atoms): 858 s on 8 vCPUs (Intel Xeon)."]}